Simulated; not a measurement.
{"formula": "TlSnHF6", "space_group": "P1", "property": "spin–orbit splittings at the band edges", "method": {"name": "r²SCAN with spin–orbit coupling", "program": "dft", "known_error": "In our tests on 11 semiconductors with no atom heavier than tellurium, r²SCAN's split-off energies were typically 5% under the measured ones (in Carrier and Wei, arXiv:cond-mat/0403409), while its gaps are usually too narrow, and its spin splittings have had only one test against measurement (Sakano et al., arXiv:1205.3005)."}, "notes": ["The bands, and so the gap, were made self-consistent with spin–orbit coupling, with no atom moved.", "Coordinates of k are in the reciprocal axes of the conventional cell.", "The remaining notes are on the crystal's structure and ground state.", "Without spin–orbit coupling, the gap in r²SCAN of a halide of Tl or Pb is typically about 10% too narrow."], "caution": "The crystal's structure or ground state is in some doubt; see the notes after the results.", "structure": {"cell": {"a": 4.787, "b": 5.668, "c": 5.665, "alpha": 91.78, "beta": 93.47, "gamma": 111.65}, "sites": [["Tl", "1a", 0, 0, 0], ["Sn", "1a", 0.7479, 0.3597, 0.5492], ["H", "1a", 0.322, 0.6364, 0.4712], ["F", "1a", 0.1198, 0.6389, 0.3931], ["F", "1a", 0.4697, 0.1002, 0.7279], ["F", "1a", 0.5646, 0.6271, 0.5698], ["F", "1a", 0.5481, 0.2682, 0.2337], ["F", "1a", 0.9929, 0.5204, 0.8393], ["F", "1a", 0.9833, 0.1501, 0.4928]], "relaxed_in": "r²SCAN", "starting_structure": "a calculated one from the Alexandria database"}, "values": {"r²SCAN_gap_without_the_coupling_eV": 4.74, "r²SCAN_gap_with_the_coupling_eV": 4.68, "valence_top_at": "zone-boundary point k = (0, 0.5, −0.5)", "conduction_bottom_at": "near k = (−0.01, 0.02, 0.49)", "valence_spin_splitting_meV": 0, "valence_spin_splitting_coefficient_α_eV_Å": "under 0.05", "conduction_spin_splitting_meV": 8, "conduction_spin_splitting_coefficient_α_eV_Å": 0.17}, "ground_state": {"method": "r²SCAN", "program": "dft", "energy_above_hull_meV_per_atom": 27, "magnetic_order": "none"}, "notes_on_the_results": {"notes": ["Without the coupling, neither edge is a threefold level that lies clear of the other bands, so no split-off energy is given.", "Spins at the valence edge: the band's two branches lie within 1 meV of each other. Near the zone-boundary point k = (0, 0.5, −0.5) they have no splitting that is linear in k, or one with a coefficient under 0.05 eV Å. The fit gives about 0.028, which is too small to be resolved here.", "Spins at the conduction edge: the band's two branches lie 8.1 meV apart. The edge lies 0.026 Å⁻¹ from the zone-boundary point k = (0, 0, 0.5), where time reversal makes them meet, and under 1 meV lower than the band there. Near that point they part by 2αk, with a linear coefficient α of 0.17 eV Å across [2 1 0] and next to nothing along it. The spins mix Rashba's pattern with Dresselhaus's. Their component along any one axis makes up at most 57% of their squared length, with each direction of k weighted by its splitting squared. Rashba's pattern makes up 50% of the spins' squared length, with the same weights.", "The remaining notes are on the crystal's structure and ground state.", "The crystal's relaxation moved far from the starting structure."]}, "run_times": {"this_property": ["r²SCAN+SOC single point with band energies (9 atoms, 72 k-points, with a search for the band edges over many further k-points): 14 s on 16 vCPUs (AMD EPYC)."]}}